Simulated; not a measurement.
{"property": "how strain changes a hop's barrier", "host": "rutile SnO2", "formula": "SnO2", "defect": "Ta on a site of Sn paired with a vacancy of Sn", "symbol": "Ta_Sn–v_Sn", "method": "Plane-wave PAW DFT, in a supercell of 120 sites with one k-point away from Γ, Gaussian smearing of 0.01 eV and no symmetry, at 0 K and without vibrations, dispersion or spin–orbit coupling. The starts are the lowest form and the highest saddle of the lowest path for long-range travel that a search with elastic bands had found in r²SCAN, without strain and with an older build. That path keeps the vacancy within 4.7 Å of the guest. r²SCAN relaxed the atoms to 0.005 eV/Å without strain, and to 0.01 at each strain of the series. The saddle, to twice those forces, came from a minimum-mode search that tested its curvature and order once but not its ends, and was mostly followed by relaxations across that mode and our own Newton steps along it. HSE06 and PBEsol each moved the atoms again, without strain. Each method has its own lattice and elastic constants, and its cutoff's middle is 570 eV in r²SCAN, 510 eV in HSE06 and 510 eV in PBEsol. Each relaxed cell was searched for lower electronic states. A strained one starts from the unstrained structure and magnetic order, so another form may come lower under strain. Dipoles come from the stress less the perfect supercell's, averaged over the defect's own symmetry. Charged formation energies have Kumagai and Oba's correction, with r²SCAN's static permittivity and its slope in the strain. Their dipoles take the band edge's own slope, in place of the program's estimated offset. A barrier is a plain difference of energies.", "known_error": "This kind missed its check against measurements. The main methods missed five measured migration volumes, all small, by 93% of their mean size on average. Only one was in a host with a gap, germanium, where r²SCAN has the right sign but over twice the size. No saddle's anisotropy was checked. A migration volume can depend on the supercell's size, mostly in oxides and Ge. In r²SCAN a larger supercell changed 13 of 77 migration volumes by over 10% and 0.5 Å³, with a median of 19% among those. Ten of them were among the 32 in oxides, and two among the five in Ge.", "definitions": "Strain and stress are positive in tension. The conventional cell's a lies along x and its b in the plane of x and y, and tensors are listed as xx, yy, zz, yz, xz and xy. The elastic dipole is minus the formation energy's slope in the strain, with the atoms' chemical potentials fixed. The relaxation volume is that energy's slope in the pressure, where 1 Å³ is 6.24 meV/GPa. It's the crystal's change of volume at a fixed number of sites. An atom's listed neighbours are only its nearest, and may leave out bonds that are over about a tenth longer. So these volumes and the series leave out the new site that a vacancy's atom may take elsewhere, which its formation volume and enthalpy would include. A charged defect's values depend on where its electrons go, and have the Fermi level tied to the valence band's top unless they name the conduction band. Where a strain splits either edge, dipoles and slopes take its mean. The barrier is the saddle's energy over the lowest form's, which needn't lie beside it, and leaves out the defect's formation. The migration dipole is the saddle's less the mean over the lowest form's orientations, and a positive migration volume means that pressure raises the barrier. Under biaxial strain the crystal is a film on the named plane with a free face, and under uniaxial stress a bar along the named direction with free sides, both by linear elasticity. Slopes are for the printed orientation under each equivalent plane or direction. The series takes at each sign the one that lowers the energy most, as if the defect could turn, and does so for the form and the saddle separately, so it gives the easiest copy of this hop, which needn't be enough for long-range travel. The barrier's slopes hold only while a strain splits the lowest form's orientations by less than kT.", "notes": ["This charge needn't be the stable one at a given Fermi level.", "Without strain, one such path runs only along one line, or any equivalent one, and the search found none as low that spreads further."], "host_crystal": {"space_group": "P4_2/mnm", "a_b_c_Å": {"r²SCAN": [4.76, 4.76, 3.201], "HSE06": [4.755, 4.755, 3.188], "PBEsol": [4.769, 4.769, 3.212]}, "volume_per_atom_Å3": {"r²SCAN": 12.08, "HSE06": 12.01, "PBEsol": 12.18}, "bulk_modulus_GPa": {"r²SCAN": 203, "HSE06": 206, "PBEsol": 187}, "elastic_constants_in_r²SCAN_GPa": {"C11": 255, "C12": 174, "C13": 152, "C33": 437, "C44": 100, "C66": 205}, "band_gap_eV": {"r²SCAN": 1.78, "HSE06": 2.94, "PBEsol": 0.92}, "gap_under_pressure_meV_per_GPa": {"r²SCAN": 53.5, "HSE06": 55.0, "PBEsol": 53.6}}, "lowest_form": {"charge": -3, "net_spin_μB": 0, "structure_in_r²SCAN": {"point_group_within_0.1_Å": "mm2", "in_words": "One Ta has 2 O at 1.83 Å and 4 O at 2.04 to 2.15 Å, and lies 0.15 Å from a site of Sn, which in the perfect crystal has 6 neighbours at a mean 2.06 Å. A site of Sn, which in the perfect crystal has 6 neighbours at a mean 2.06 Å, is empty, with 6 O at 2.11 to 2.34 Å from its middle.", "nearest_atoms_Å": ["Ta 0.00 0.00 -1.52", "O -0.99 0.99 -0.35", "O 0.99 -0.99 -0.35", "O -1.45 -1.43 -1.69", "O 1.45 1.43 -1.69", "O 1.50 1.49 1.49", "O -1.50 -1.49 1.49", "O 0.90 -0.91 -3.25", "O -0.90 0.91 -3.25", "O 0.98 -0.99 3.24", "O -0.98 0.99 3.24"]}, "Bader_charges_and_volumes_in_r²SCAN": "Ta +3.01 e and 9.2 Å³; the perfect host's O -1.31 e and 13.2 Å³; the perfect host's Sn +2.63 e and 9.9 Å³", "elastic_dipole_eV": {"r²SCAN": [10.3, 10.3, 4.5, 0.0, 0.0, -0.8], "HSE06": [11.2, 11.2, 5.8, 0.0, 0.0, -0.5], "PBEsol": [8.9, 8.9, 3.6, 0.0, 0.0, -0.5]}, "relaxation_volume_Å3": {"r²SCAN": 7.3, "HSE06": 8.0, "PBEsol": 6.9}, "relaxation_volume_with_the_Fermi_level_at_the_conduction_band_Å3": {"r²SCAN": -18.4, "HSE06": -18.4, "PBEsol": -18.9}}, "saddle": {"charge": -3, "net_spin_μB": 0, "structure_in_r²SCAN": {"point_group_within_0.1_Å": "1", "in_words": "One Ta has 6 O at 1.83 to 2.12 Å, and lies 0.20 Å from a site of Sn, which in the perfect crystal has 6 neighbours at a mean 2.06 Å. One O has 1 Sn at 1.85 Å and 1 Ta at 1.88 Å, and lies 0.67 Å from a site of O, which in the perfect crystal has 3 neighbours at a mean 2.06 Å. One Sn lies between the sites, with 2 O at 1.85 to 1.93 Å and 1 O at 2.09 Å. A site of Sn, which in the perfect crystal has 6 neighbours at a mean 2.06 Å, is empty, with 4 O at 2.04 to 2.15 Å and 2 O at 2.41 to 2.44 Å from its middle. A site of Sn, which in the perfect crystal has 6 neighbours at a mean 2.06 Å, is empty, with 6 O at 1.92 to 2.32 Å from its middle. The host's other largest moves are O by 0.40 Å, O by 0.38 Å and O by 0.31 Å.", "nearest_atoms_Å": ["O 0.43 0.23 -0.50", "Sn -0.97 0.35 0.70", "Ta 1.08 -1.06 -1.69", "O 1.93 -2.03 -0.39", "O -2.21 0.35 -1.45", "O -2.58 0.50 1.75", "O 1.87 -1.91 -3.33", "O -0.54 2.20 1.58", "O -0.51 -2.33 -1.69", "O -0.75 -2.10 1.39", "O 2.53 0.38 -1.76", "O -2.93 2.90 -0.02", "O 2.40 0.55 1.51", "O 1.82 -1.96 3.18", "O 0.09 -0.08 -3.28", "O -0.21 0.03 3.09", "O -0.51 2.50 -1.71"]}, "Bader_charges_and_volumes_in_r²SCAN": "Ta +3.03 e and 9.0 Å³; O -1.17 e and 12.6 Å³; Sn +2.49 e and 12.1 Å³", "elastic_dipole_eV": {"r²SCAN": [17.9, 5.5, 2.6, 5.6, -12.1, -4.9], "HSE06": [19.7, 10.6, 5.6, 6.5, -12.1, -4.7], "PBEsol": [15.5, 3.5, 1.0, 4.7, -11.1, -4.9]}, "relaxation_volume_Å3": {"r²SCAN": 8.0, "HSE06": 10.5, "PBEsol": 7.0}, "relaxation_volume_with_the_Fermi_level_at_the_conduction_band_Å3": {"r²SCAN": -17.8, "HSE06": -15.9, "PBEsol": -18.8}}, "hop": {"largest_moves_between_its_ends": "Sn by (2.4, -2.4, 1.6) Å", "barrier_eV": {"r²SCAN": 3.79, "HSE06": 3.85, "PBEsol": 3.47}, "migration_dipole_eV": {"r²SCAN": [7.8, -4.7, -1.7, 5.6, -12.1, -4.9], "HSE06": [8.6, -0.5, -0.1, 6.5, -12.1, -4.7], "PBEsol": [6.7, -5.3, -2.5, 4.7, -11.1, -4.9]}, "migration_volume_Å3": {"r²SCAN": 0.8, "HSE06": 2.6, "PBEsol": 0.1}, "slopes_of_the_barrier": {"meV_per_%_of_biaxial_strain": {"(0 0 1)": {"r²SCAN": -43, "HSE06": -83, "PBEsol": -31}}, "meV_per_%_of_strain_under_uniaxial_stress": {"[1 0 0]": {"r²SCAN": -108, "HSE06": -89, "PBEsol": -103}, "[0 1 0]": {"r²SCAN": 91, "HSE06": 55, "PBEsol": 91}}}, "classical_rates_with_an_assumed_prefactor_of_1e13_per_s": {"at_400_°C": {"log10_of_hops_per_s": {"r²SCAN": -15.4, "HSE06": -15.8, "PBEsol": -13.0}, "factor_at_1_GPa_of_pressure": {"r²SCAN": 0.92, "HSE06": 0.75, "PBEsol": 0.99}, "range_of_the_methods_in_decades": 2.9}}}, "agreement_of_the_methods": "Each of the defect's volumes and slopes has 3 methods. Of the 8 that aren't close to zero, they agree on every sign, and their range is a median 26% of the largest size.", "series_in_r²SCAN": {"hydrostatic_pressure": {"volume_change_%": [-1.5, 0.0, 1.5], "pressure_GPa": [3.18, 0.0, -2.92], "lowest_form": {"mean_distance_from_Ta_to_its_4_nearest_O_Å": [1.927, 1.935, 1.944], "mean_distance_from_an_empty_site_of_Sn_to_its_neighbours_Å": [2.189, 2.22, 2.25]}, "saddle": {"mean_distance_from_Ta_to_its_4_nearest_O_Å": [1.932, 1.935, 1.937], "mean_distance_from_an_empty_site_of_Sn_to_its_neighbours_less_any_that_has_left_its_site_Å": [2.15, 2.172, 2.197]}, "barrier_eV": [3.793, 3.794, 3.76]}, "biaxial_strain_on_(0 0 1)": {"strain_%": [-2.0, -1.0, 0.0, 1.0, 2.0], "stress_GPa": [-6.9, -3.34, 0.0, 3.11, 6.0], "volume_change_per_unit_strain": 1.31, "lowest_form": {"mean_distance_from_Ta_to_its_4_nearest_O_Å": [1.916, 1.926, 1.935, 1.946, 1.957], "mean_distance_from_an_empty_site_of_Sn_to_its_neighbours_Å": [2.178, 2.2, 2.22, 2.238, 2.256]}, "saddle": {"mean_distance_from_Ta_to_its_4_nearest_O_Å": [1.93, 1.933, 1.935, 1.936, 1.937], "mean_distance_from_an_empty_site_of_Sn_to_its_neighbours_less_any_that_has_left_its_site_Å": [2.146, 2.159, 2.172, 2.188, 2.203]}, "barrier_eV": [3.769, 3.809, 3.794, 3.722, 3.602]}, "uniaxial_stress_along_[1 0 0]_unless_another_is_named": {"strain_%": [-1.0, 0.0, 1.0], "stress_GPa": [-1.27, 0.0, 1.29], "volume_change_per_unit_strain": 0.26, "lowest_form": {"mean_distance_from_Ta_to_its_4_nearest_O_Å": [1.933, 1.935, 1.938], "mean_distance_from_an_empty_site_of_Sn_to_its_neighbours_Å": [2.216, 2.22, 2.224]}, "saddle": {"direction": ["[0 1 0]", null, "[1 0 0]"], "mean_distance_from_Ta_to_its_4_nearest_O_Å": [1.937, 1.935, 1.938], "mean_distance_from_an_empty_site_of_Sn_to_its_neighbours_less_any_that_has_left_its_site_Å": [2.17, 2.172, 2.175]}, "barrier_eV": [3.692, 3.794, 3.682]}}, "run_times": ["r²SCAN relaxation and search for lower states of the perfect supercell, in the DFT code (120 atoms): 69 s on 8 vCPUs (AMD EPYC).", "r²SCAN relaxation and search for lower states, in the DFT code (119 atoms): 120 s on 8 vCPUs (AMD EPYC).", "r²SCAN relaxations and searches for lower states under strain of the perfect supercell, in the DFT code, 4 runs (120 atoms): 148 to 257 s each on 8 vCPUs (AMD EPYC, Intel Xeon).", "r²SCAN relaxations and searches for lower states under strain, in the DFT code (119 atoms): 1,072 s on 8 vCPUs (AMD EPYC).", "r²SCAN saddle search and search for lower states, in the DFT code (119 atoms): 1,079 s on 8 vCPUs (Intel Xeon).", "r²SCAN saddle searches and searches for lower states under strain, in the DFT code (119 atoms): 4,170 s on 8 vCPUs (Intel Xeon).", "HSE06 relaxation and search for lower states of the perfect supercell, in the DFT code (120 atoms): 27 s on one H200.", "HSE06 relaxation and search for lower states, in the DFT code (119 atoms): 26 s on one H100.", "HSE06 saddle search and search for lower states, in the DFT code (119 atoms): 35 s on one H100.", "PBEsol relaxation and search for lower states of the perfect supercell, in the DFT code (120 atoms): 44 s on 8 vCPUs (AMD EPYC).", "PBEsol relaxation and search for lower states, in the DFT code (119 atoms): 138 s on 8 vCPUs (Intel Xeon).", "PBEsol saddle search and search for lower states, in the DFT code (119 atoms): 166 s on 8 vCPUs (Intel Xeon)."]}